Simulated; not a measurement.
{"material": "Fm-3m LaBi(100) on Fm-3m HgPo(100)", "family": "joints between two conductors", "design": {"substrate": "HgPo", "film": "LaBi", "fit": 1}, "method": "One abrupt interface between two stoichiometric slabs in vacuum, at 0 K, with the film strained to the substrate. Indices are on the axes of each space group's standard setting. Each crystal was relaxed beforehand in r²SCAN+rVV10 in VASP. The learned potential PET-MAD ranked its faces and endings, and with D3 chose the arrangement, and but for magnetic metals and some other magnets set the film's thinning and inner displacements and each slab's far face, which DFT holds as they are. r²SCAN+rVV10 in our DFT code (PAW, 480 eV, dipole correction) relaxed up to 6 Å on each side of the interface, and the same atoms of each slab alone, for up to three pairs of endings. The values are those of the pair with the highest work of separation less the cost of its two cuts, which is the potential's less what the bare slabs gain in DFT.", "check_against_measurements": {"summary": "The works were compared with published values for 30 pairs. The 6 pairs of solid elements, whose values rest on estimated surface energies, were 0.27 J/m² off (root mean square), but the 24 of a metal on a carbide, nitride or boride, mostly measured as liquid drops and then raised by 28% (the median by which the solid metals' calculated surface energies exceed their liquids' measured surface tensions), were 1.3 J/m² too high on average, and their differences hardly beat predicting none (1.15 against 1.26 J/m²). The work functions of 41 faces, nearly all of elements, were 0.31 eV off, and 0.11 eV too low on average. Works between other compounds, and the distance, are unchecked. About a fifth of the library was added after this comparison: most of its magnets, ordered alloys and semimetals, every crystal of over 24 atoms, and those with Pr, Nd or a noble gas.", "properties": {"work of separation": {"bar": "missed, with an error in a change of 1.18 J/m², against a bar of 0.45 and 1.44 for predicting no change", "least_change_taken_as_resolved": "1.45 J/m²"}, "contact potential": {"bar": "missed, with an error in a change of 0.41 eV, against a bar of 0.30 and 0.82 for predicting no change", "least_change_taken_as_resolved": "0.45 eV"}}}, "warnings": ["Nothing tests how far the two crystals would react in time, or whether this interface could be grown. Other faces, endings or oxygen contents can give very different values."], "caution": "Some of these results are doubtful; see the notes after them.", "substrate": {"formula": "HgPo", "space_group": "Fm-3m", "lattice_lengths_A": [6.222, 6.222, 6.222], "face": "(100)", "cells_in_the_ending": 1, "outer_planes_before_relaxing": "HgPo, HgPo at 3.1 Å", "on_the_relaxed_bare_face": "each element's outermost atom lies at a depth of 0.0 Å for Po and 0.1 Å for Hg", "bare_work_function_eV": 4.73}, "film": {"formula": "LaBi", "space_group": "Fm-3m", "lattice_lengths_A": [6.63, 6.63, 6.63], "face": "(100)", "cells_in_the_ending": 1, "outer_planes_before_relaxing": "LaBi, LaBi at 3.3 Å", "on_the_relaxed_bare_face": "each element's outermost atom lies at a depth of 0.0 Å for Bi and 0.2 Å for La", "note": "The lattice lengths are the unstrained crystal's, and the bare levels the strained film's.", "bare_work_function_eV": 3.91}, "fit": "4 cells of LaBi(100) on 5 of HgPo(100), with [01-1] along [01-3], in 96.8 Å² and 72 atoms; the film is strained by +4.9% and +4.9% in the plane and −1.5% along its normal", "values": {"work_of_separation_J_per_m2": 0.94, "shortest_distance_across_A": 2.98, "contact_potential_eV": -0.82}, "standard_errors": {"contact_potential_eV": 0.15}, "definitions": {"work_of_separation_J_per_m2": "The energy to part the interface into two relaxed slabs, with the film still strained.", "shortest_distance_across_A": "The shortest distance between an atom of the substrate and one of the film.", "contact_potential_eV": "The film's work function less the substrate's, on the bare faces that join.", "standard_errors": "Rough allowances for tied endings, a field in a slab, charge in r²SCAN's bands or a semimetal's gap on the k-mesh. They aren't statistical, and leave out the method's own error."}, "search": ["the learned potential PET-MAD, with D3's dispersion, relaxed 32 placings, and has a work of separation of 0.99 J/m² for this one", "HgPo ends, before relaxing and in one cell of its face, in HgPo, HgPo at 3.1 Å", "LaBi ends, before relaxing and in one cell of its face, in LaBi, LaBi at 3.3 Å"], "other_endings": [], "bonding": "shortest distance across 2.98 Å (Bi–Po, the film's atom first); contacts within 1.17 times their covalent radii and 0.7 Å of both atoms' shortest: Bi–Po 2.1 per nm² at 2.98–3.01 Å, Bi–Hg 1.0 per nm² at 3.15 Å, La–Po 7.2 per nm² at 3.27–3.71 Å, La–Hg 5.2 per nm² at 3.33–3.96 Å", "structure": {"cell_A": [[4.4, 8.8, 0.0], [-8.8, 4.4, 0.0], [0.0, 0.0, 35.84]], "symbols": "Hg Po Hg Po Hg Po Hg Po Hg Po Hg Po Hg Po Hg Po Hg Po Hg Po Hg Po Hg Po Hg Po Hg Po Hg Po Hg Po Hg Po Hg Po Hg Po Hg Po La Bi La Bi La Bi La Bi La Bi La Bi La Bi La Bi La Bi La Bi La Bi La Bi La Bi La Bi La Bi La Bi", "substrate_atoms": 40, "positions_from_the_learned_potential_A": [[-2.2, 6.59, 6.78], [-4.41, 4.4, 6.73], [-4.38, 4.4, 9.9], [-2.18, 6.6, 9.96], [-2.2, 6.59, 13.05], [-4.43, 4.34, 13.09], [-4.44, 4.47, 15.96], [-2.29, 6.61, 16.49], [-2.2, 10.99, 6.78], [-4.41, 8.8, 6.73], [-4.38, 8.8, 9.9], [-2.18, 11.0, 9.96], [-2.22, 10.95, 13.02], [-4.36, 8.75, 13.33], [-4.37, 8.82, 16.39], [-2.02, 10.96, 16.69], [-6.6, 6.59, 6.78], [4.39, 8.8, 6.73], [-8.78, 4.4, 9.9], [-6.58, 6.6, 9.96], [-6.63, 6.62, 13.01], [-8.77, 4.4, 13.06], [-8.75, 4.46, 16.03], [-6.7, 6.52, 16.3], [2.2, 6.59, 6.78], [-0.01, 4.4, 6.73], [0.02, 4.4, 9.9], [2.22, 6.6, 9.96], [2.2, 6.56, 12.96], [-0.1, 4.42, 13.5], [0.13, 4.55, 16.48], [2.42, 6.73, 16.14], [-2.2, 2.19, 6.78], [-0.01, 8.8, 6.73], [0.02, 8.8, 9.9], [-2.18, 2.2, 9.96], [-2.19, 2.2, 13.02], [0.04, 8.87, 13.23], [0.07, 8.65, 16.19], [-2.13, 2.29, 16.83], [-0.4, 5.43, 28.95], [0.7, 2.13, 29.11], [-3.69, 4.33, 25.87], [-0.41, 5.43, 25.79], [-0.44, 5.42, 22.57], [-3.72, 4.35, 22.52], [-3.74, 4.38, 19.16], [-0.34, 5.37, 19.4], [1.8, 9.83, 28.95], [2.9, 6.53, 29.11], [-1.49, 8.73, 25.87], [1.79, 9.83, 25.79], [1.81, 9.88, 22.59], [-1.5, 8.71, 22.52], [-1.72, 8.64, 19.17], [1.53, 9.74, 19.4], [-4.8, 7.63, 28.95], [-3.7, 4.33, 29.11], [0.71, 2.13, 25.87], [-4.8, 7.63, 25.79], [-4.82, 7.63, 22.55], [0.68, 2.09, 22.53], [0.51, 2.16, 19.18], [-4.95, 7.71, 19.36], [-2.6, 12.03, 28.95], [-1.5, 8.73, 29.11], [2.91, 6.53, 25.87], [-2.6, 12.03, 25.79], [-2.57, 11.99, 22.59], [2.88, 6.56, 22.6], [2.85, 6.44, 19.36], [-2.72, 12.11, 19.41]], "relaxed_positions_A": [[-2.2, 6.59, 6.78], [-4.41, 4.4, 6.73], [-4.38, 4.4, 9.9], [-2.18, 6.6, 9.96], [-2.2, 6.59, 12.97], [-4.36, 4.32, 13.03], [-4.41, 4.42, 15.89], [-2.28, 6.6, 16.52], [-2.2, 10.99, 6.78], [-4.41, 8.8, 6.73], [-4.38, 8.8, 9.9], [-2.18, 11.0, 9.96], [-2.22, 10.99, 12.97], [-4.36, 8.78, 13.14], [-4.34, 8.81, 16.18], [-2.01, 10.94, 16.68], [-6.6, 6.59, 6.78], [4.39, 8.8, 6.73], [-8.78, 4.4, 9.9], [-6.58, 6.6, 9.96], [-6.62, 6.63, 13.0], [-8.8, 4.4, 13.0], [-8.69, 4.49, 15.94], [-6.6, 6.55, 16.31], [2.2, 6.59, 6.78], [-0.01, 4.4, 6.73], [0.02, 4.4, 9.9], [2.22, 6.6, 9.96], [2.2, 6.56, 12.92], [-0.06, 4.42, 13.37], [0.18, 4.58, 16.39], [2.43, 6.74, 16.13], [-2.2, 2.19, 6.78], [-0.01, 8.8, 6.73], [0.02, 8.8, 9.9], [-2.18, 2.2, 9.96], [-2.16, 2.18, 12.96], [-0.01, 8.84, 13.09], [0.06, 8.64, 16.03], [-2.1, 2.3, 16.82], [-0.42, 5.43, 28.96], [0.68, 2.13, 29.12], [-3.71, 4.33, 25.88], [-0.42, 5.43, 25.8], [-0.44, 5.42, 22.57], [-3.74, 4.34, 22.53], [-3.75, 4.43, 19.15], [-0.37, 5.4, 19.37], [1.78, 9.83, 28.96], [2.88, 6.53, 29.12], [-1.51, 8.73, 25.88], [1.78, 9.83, 25.8], [1.78, 9.86, 22.58], [-1.51, 8.71, 22.54], [-1.75, 8.61, 19.17], [1.53, 9.75, 19.36], [-4.82, 7.63, 28.96], [-3.72, 4.33, 29.12], [0.69, 2.13, 25.88], [-4.82, 7.63, 25.8], [-4.84, 7.6, 22.57], [0.66, 2.08, 22.55], [0.49, 2.21, 19.18], [-4.97, 7.68, 19.35], [-2.62, 12.03, 28.96], [-1.52, 8.73, 29.12], [2.89, 6.53, 25.88], [-2.62, 12.03, 25.8], [-2.61, 12.0, 22.58], [2.87, 6.57, 22.61], [2.83, 6.4, 19.35], [-2.74, 12.14, 19.34]], "largest_force_eV_per_A": 0.046}, "notes_on_the_results": {"warnings": ["LaBi has few states at its Fermi level, which its faces, strain or doping can therefore move, and it's calculated without spin–orbit coupling. On this k-mesh its slab shows a gap of 0.29 eV, within which that level is unsure, and the standard errors allow half of it."]}, "run_times": ["structure search with the learned potential PET-MAD and D3 (72 atoms): 81 s on 16 vCPUs (AMD EPYC).", "r²SCAN+rVV10 relaxation of a slab in our DFT code, 2 runs (40 to 72 atoms): 190 to 703 s each on 16 vCPUs (AMD EPYC).", "r²SCAN+rVV10 single point of a slab in our DFT code (72 atoms): 1,175 s on 60 vCPUs (Intel Xeon).", "r²SCAN+rVV10 single point of a slab in our DFT code (40 atoms): 961 s on 16 vCPUs (Intel Xeon).", "r²SCAN+rVV10 relaxation of a slab in our DFT code (32 atoms): 33 s on 16 vCPUs (AMD EPYC).", "r²SCAN+rVV10 single point of a slab in our DFT code (32 atoms): 37 s on 16 vCPUs (AMD EPYC)."]}